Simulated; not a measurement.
{"material": "amorphous Sb₃₃Ge₂₇Te₄₀", "nominal_atomic_percent": {"Ge": 27.0, "Sb": 33.0, "Te": 40.0}, "how_its_cells_were_made": "A learned potential (a NEP) cooled 6 melts of about 100 atoms (starting temperature 1200 K) at 0.7 to 2.1 K/ps, under 0.3 GPa, and another, PET-MAD, annealed them. VASP, in r²SCAN+rVV10 without spin, then relaxed each glass's atoms and volume at 0 K. The melts were cooled under a load, which was chosen to bring six trial glasses near their measured densities. So fast a quench leaves more disorder than a real glass has, and the composition may really crystallise or unmix.", "cell": "Number 2 of 6. One cell's values scatter about the glass's.", "atoms_in_the_cell": {"Ge": 28, "Sb": 34, "Te": 41}, "structure": {"method": "A learned potential's quench, last relaxed in r²SCAN+rVV10 by our DFT code.", "cubic_cell_side_angstrom": 14.916, "positions_angstrom": {"Ge": [[10.3, 12.37, 9.53], [10.31, 1.11, 11.16], [2.83, 9.23, 7.95], [6.87, 13.86, 11.5], [8.3, 8.07, 0.36], [14.77, 10.05, 1.23], [10.25, 14.49, 3.81], [8.05, 14.26, 2.69], [12.32, 13.55, 2.66], [9.81, 7.43, 13.41], [7.23, 0.16, 9.3], [7.55, 9.53, 11.95], [5.7, 0.99, 7.51], [3.23, 2.84, 1.55], [6.38, 11.47, 11.01], [13.28, 0.73, 14.45], [9.21, 14.09, 8.08], [10.23, 5.26, 3.11], [9.23, 4.83, 5.35], [12.72, 4.63, 5.68], [10.03, 13.25, 5.9], [10.66, 9.94, 10.12], [14.83, 10.48, 11.86], [5.93, 6.07, 3.65], [14.05, 6.96, 14.14], [0.81, 12.74, 12.63], [1.25, 8.37, 11.72], [1.59, 6.83, 5.38]], "Sb": [[5.25, 0.05, 2.74], [14.49, 9.89, 5.31], [9.48, 8.29, 8.36], [11.69, 3.19, 2.14], [6.24, 0.85, 13.68], [1.26, 12.2, 6.06], [4.37, 12.51, 7.18], [9.31, 3.92, 7.89], [0.3, 4.68, 4.44], [11.58, 7.54, 3.11], [8.89, 5.73, 11.59], [3.96, 14.32, 14.68], [9.25, 10.54, 1.08], [4.16, 9.92, 4.74], [1.71, 8.83, 3.6], [7.48, 11.59, 3.1], [12.44, 12.32, 6.45], [11.76, 2.57, 12.95], [3.05, 5.62, 13.94], [7.28, 7.62, 10.13], [10.07, 9.99, 12.71], [14.31, 14.46, 6.03], [3.23, 13.68, 11.89], [1.6, 1.55, 14.72], [6.02, 8.63, 14.0], [14.07, 4.65, 8.1], [12.83, 13.15, 9.19], [8.58, 14.46, 0.09], [10.81, 5.93, 9.37], [2.56, 5.1, 8.69], [5.42, 3.29, 6.11], [6.66, 5.17, 7.89], [3.87, 11.45, 0.46], [0.92, 4.17, 11.56]], "Te": [[7.64, 2.87, 4.47], [2.13, 8.28, 14.22], [3.97, 6.56, 6.43], [14.59, 14.77, 3.22], [7.99, 5.75, 1.68], [1.22, 3.1, 6.89], [9.07, 10.92, 5.36], [13.28, 10.17, 9.68], [6.25, 14.11, 5.61], [13.81, 2.7, 10.17], [11.21, 1.86, 4.63], [3.42, 14.92, 8.31], [12.04, 7.24, 5.9], [7.1, 11.84, 14.61], [0.45, 8.01, 7.48], [2.96, 2.1, 12.3], [3.35, 7.81, 10.28], [12.81, 10.98, 2.94], [4.0, 10.95, 11.93], [3.02, 1.6, 3.85], [6.6, 11.09, 8.46], [1.59, 11.64, 8.82], [14.19, 6.72, 2.42], [3.5, 12.24, 3.17], [11.56, 6.07, 14.72], [13.25, 9.71, 13.85], [9.58, 13.51, 11.83], [11.26, 0.8, 8.68], [7.67, 6.96, 5.58], [14.13, 6.75, 11.32], [4.7, 3.69, 9.74], [14.83, 3.94, 14.24], [5.44, 8.56, 2.64], [11.8, 13.47, 0.14], [8.01, 2.29, 10.65], [14.0, 14.6, 12.09], [0.99, 12.4, 0.35], [5.82, 2.52, 1.22], [9.73, 2.41, 0.21], [3.02, 5.42, 1.86], [5.77, 5.92, 13.2]]}}, "density": {"method": "The volume that VASP's r²SCAN+rVV10 gave after the learned potential's quench.", "known_error": "It was about 4% under the measured density in 32 chalcogenide glasses and films.", "g_per_cm3": 5.71}, "thermal_conductivity": {"method": "Calculated by the harmonic theory of Allen and Feldman, in r²SCAN+rVV10 without spin, by our plane-wave PAW DFT code. That relaxed the cell's atoms again at its volume, to 0.003 eV/Å, and found its force constants by perturbation theory, at 300 eV and Γ. They were interpolated to 4×4×4 wavevectors, with the long-ranged forces of the Born charges. A mode's diffusivity sums its couplings to the others by the heat flux, and we gave that sum's delta function a Gaussian's standard deviation of 0.3 meV, which is four spacings of the lower half of the modes. The modes have Bose–Einstein statistics, and the structure is frozen at every temperature. Anharmonicity, the long free paths of sound waves, any electrons' heat and a film's interfaces are left out.", "known_error": "It usually reads low, and it failed its check on changes. For about 35 chalcogenide glasses and films at room temperature, it gave a median of about 0.75 of the measured value, and 0.6 to 1.15 for eight in ten. Most bulk selenides read about 0.7, as did Ge₂Sb₂Te₅, the best-measured film, while one laboratory's films and two Te-rich glasses mostly read high. It followed the changes among bulk Ge–Ga–Se glasses, but among like tellurides it did worse than assuming none. Other temperatures are unchecked, and many such glasses soften or crystallise below 600 K.", "at_300_k_w_per_m_k": 0.148, "along_x_y_and_z_at_300_k_w_per_m_k": [0.139, 0.146, 0.16], "by_temperature_w_per_m_k": {"100 K": 0.139, "150 K": 0.144, "200 K": 0.147, "250 K": 0.148, "300 K": 0.148, "400 K": 0.149, "500 K": 0.149, "600 K": 0.149}}, "dielectric_response": {"method": "Perturbation theory in r²SCAN+rVV10 by our DFT code, on one shifted k-point, with the ions' part from the harmonic modes at Γ. One soft mode can dominate that part in a cell.", "known_error": "These weren't checked against measurements, and defect levels in a quenched cell's gap can inflate them. In 99 chalcogenide cells the electronic constant was a median 6% above that of a method in VASP, and the static one 9%. In this cell, the program warned that the k-points may be too few for this response.", "electronic_dielectric_constant": 20.6, "static_dielectric_constant": 34.8, "mean_born_charges_e": {"Ge": 1.34, "Sb": 1.58, "Te": -2.23}}, "notes_on_the_results": {"remarks": ["1 of the 6 melts showed Bragg peaks at first, and ended amorphous only when cooled again, faster."]}, "run_times": ["r²SCAN+rVV10 relaxation, perturbation theory with a field and Allen–Feldman sums in our DFT code (103 atoms): 2,867 s on 16 vCPUs (AMD EPYC)."]}